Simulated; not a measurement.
{"series": "S on N's site in different crystals, at a charge of +1, as a scatterer of heat", "what_changes": "the host, in order of its own conductivity", "about": "These values are gathered from the members' own records, and the series may have further members that aren't given here. A pair of members is compared in the methods that have both. The methods disagree on it if two put it in opposite orders, each by more than any stated margin, and it's otherwise too close to tell if one is within that margin. Signs are counted likewise. A percentage is null where the mean size is within the margin. Agreement between methods doesn't show that they're right.", "quantities": [{"quantity": "the thermal resistivity that 1e20 defects per cm³ add at 300 K, in m K/kW", "methods_and_checks": ["Each value is from VASP's force constants in that method, our T-matrix for one defect, and phono3py's Boltzmann equation, with our own sum over the three lowest branches. HSE06 and PBEsol take part of their force constants from r²SCAN, so the three aren't independent. Scattering by free carriers is left out, and for dopants that give them the measured added resistivity is typically four times r²SCAN's. For other impurities r²SCAN's is typically off by a factor of 1.6, either way. Both missed our pass mark of 1.5. Defects nearly always lower the conductivity, so the tally of signs says little here."], "members": [{"member": "β-Si3N4", "note": "It's at 2c (0.3333, 0.6667, 0.25). Our conductivity of pure β-Si3N4 is 1.5 to 2 times the measured one.", "r²SCAN": 3.05, "HSE06": 3.11, "PBEsol": 3.73}, {"member": "GaN", "r²SCAN": 2.12, "HSE06": 2.09, "PBEsol": 2.29}, {"member": "AlN", "r²SCAN": 2.31, "HSE06": 2.36, "PBEsol": 2.71}, {"member": "cubic BN", "r²SCAN": 0.77, "HSE06": 0.72, "PBEsol": 0.771}], "agreement": {"all methods": {"on_each_member's_sign": {"agree": 4, "disagree": 0}, "on_each_pair's_order": {"agree": 6, "disagree": 0}}, "HSE06 against r²SCAN": {"on_each_member's_sign": {"agree": 4, "disagree": 0}, "on_each_pair's_order": {"agree": 6, "disagree": 0}, "mean_difference": 0.0075, "mean_absolute_difference_as_percent_of_the_mean_size": 2.3, "mean_absolute_difference_in_changes_between_members_as_percent_of_their_mean_size": 5.8}, "PBEsol against r²SCAN": {"on_each_member's_sign": {"agree": 4, "disagree": 0}, "on_each_pair's_order": {"agree": 6, "disagree": 0}, "mean_difference": 0.313, "mean_absolute_difference_as_percent_of_the_mean_size": 15.2, "mean_absolute_difference_in_changes_between_members_as_percent_of_their_mean_size": 32.2}}}, {"quantity": "the fall in the conductivity, as a mean over directions, at 300 K with 1e20 defects per cm³, in per cent", "methods_and_checks": ["Each value is from VASP's force constants in that method, our T-matrix for one defect, and phono3py's Boltzmann equation, with our own sum over the three lowest branches. HSE06 and PBEsol take part of their force constants from r²SCAN, so the three aren't independent. Scattering by free carriers is left out, and for dopants that give them the measured added resistivity is typically four times r²SCAN's. For other impurities r²SCAN's is typically off by a factor of 1.6, either way. Both missed our pass mark of 1.5. Defects nearly always lower the conductivity, so the tally of signs says little here."], "members": [{"member": "β-Si3N4", "note": "It's at 2c (0.3333, 0.6667, 0.25). Our conductivity of pure β-Si3N4 is 1.5 to 2 times the measured one.", "r²SCAN": 38.8, "HSE06": 39.2, "PBEsol": 38.1}, {"member": "GaN", "r²SCAN": 33.4, "HSE06": 32.9, "PBEsol": 33.6}, {"member": "AlN", "r²SCAN": 43.9, "HSE06": 44.1, "PBEsol": 45.5}, {"member": "cubic BN", "r²SCAN": 37.8, "HSE06": 38.7, "PBEsol": 39.4}], "agreement": {"margin": 1.0, "all methods": {"on_each_member's_sign": {"agree": 4, "disagree": 0}, "on_each_pair's_order": {"agree": 5, "disagree": 0, "too_close_to_tell": 1}}, "HSE06 against r²SCAN": {"on_each_member's_sign": {"agree": 4, "disagree": 0}, "on_each_pair's_order": {"agree": 5, "disagree": 0, "too_close_to_tell": 1}, "mean_difference": 0.25, "mean_absolute_difference_as_percent_of_the_mean_size": 1.3, "mean_absolute_difference_in_changes_between_members_as_percent_of_their_mean_size": 13.5}, "PBEsol against r²SCAN": {"on_each_member's_sign": {"agree": 4, "disagree": 0}, "on_each_pair's_order": {"agree": 5, "disagree": 0, "too_close_to_tell": 1}, "mean_difference": 0.675, "mean_absolute_difference_as_percent_of_the_mean_size": 2.7, "mean_absolute_difference_in_changes_between_members_as_percent_of_their_mean_size": 25.5}}}, {"quantity": "the guest's mean stiffness against being moved alone, as a change in per cent from that of the atom that it replaces", "methods_and_checks": ["Each value is from VASP's force constants in that method, our T-matrix for one defect, and phono3py's Boltzmann equation, with our own sum over the three lowest branches. HSE06 and PBEsol take part of their force constants from r²SCAN, so the three aren't independent. Scattering by free carriers is left out, and for dopants that give them the measured added resistivity is typically four times r²SCAN's. For other impurities r²SCAN's is typically off by a factor of 1.6, either way. Both missed our pass mark of 1.5."], "members": [{"member": "β-Si3N4", "note": "It's at 2c (0.3333, 0.6667, 0.25). Our conductivity of pure β-Si3N4 is 1.5 to 2 times the measured one.", "r²SCAN": -26.0, "HSE06": -26.0, "PBEsol": -27.0}, {"member": "GaN", "r²SCAN": -15.0, "HSE06": -16.0, "PBEsol": -15.0}, {"member": "AlN", "r²SCAN": -15.0, "HSE06": -15.0, "PBEsol": -16.0}, {"member": "cubic BN", "r²SCAN": 12.0, "HSE06": 10.0, "PBEsol": 10.0}], "agreement": {"margin": 2.0, "all methods": {"on_each_member's_sign": {"agree": 4, "disagree": 0}, "on_each_pair's_order": {"agree": 5, "disagree": 0, "too_close_to_tell": 1}}, "HSE06 against r²SCAN": {"on_each_member's_sign": {"agree": 4, "disagree": 0}, "on_each_pair's_order": {"agree": 5, "disagree": 0, "too_close_to_tell": 1}, "mean_difference": -0.75, "mean_absolute_difference_as_percent_of_the_mean_size": 4.4, "mean_absolute_difference_in_changes_between_members_as_percent_of_their_mean_size": 6.1}, "PBEsol against r²SCAN": {"on_each_member's_sign": {"agree": 4, "disagree": 0}, "on_each_pair's_order": {"agree": 5, "disagree": 0, "too_close_to_tell": 1}, "mean_difference": -1.0, "mean_absolute_difference_as_percent_of_the_mean_size": 5.9, "mean_absolute_difference_in_changes_between_members_as_percent_of_their_mean_size": 5.3}}}]}